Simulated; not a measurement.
{"formula": "U2Ni3PtSi4", "space_group": "P-4m2", "property": "plasma frequency and Fermi velocity", "method": {"name": "r²SCAN", "program": "The DFT code and BoltzTraP2 26.3.1", "known_error": "In our tests on 28 metals, its plasma frequencies missed the measured ones by 13% in the median and were mostly too high, most of all in the magnets Fe and FeSn, at 1.7 and 2.6 times the measured."}, "notes": ["BoltzTraP2 interpolated the bands from 123 irreducible k-points. The sums over the Fermi surface are at 300 K, without spin–orbit coupling, averaged over magnetic domains. The plasma frequency is Drude's, unscreened. All electrons are taken to have one mean free path λ, which isn't calculated. Correlations that make electrons heavier are left out.", "In reality an actinide's 5f bands are much changed by spin–orbit coupling and by correlation, which are left out, so these figures are only a rough guide wherever those bands reach the Fermi level.", "These are the figures of the magnetic order that is given, and can change much with that order.", "The remaining notes are on the crystal's structure and ground state.", "A partly filled 5f shell has several states in r²SCAN, and a calculation can end in one that is up to 0.1 eV per atom above the lowest, with another gap and another ranking of the magnetic orders. In our tests, r²SCAN's volumes for metals with moments on uranium ran from 4% too small to 7% too large.", "DFT can miss strong correlation in the 5f bands of uranium, so the real states at the Fermi level may be quite different.", "r²SCAN can give a metal moments that are too large, or that the real one lacks, and can choose the wrong order."], "caution": "The crystal's structure or ground state is in some doubt; see the notes after the results.", "values": {"plasma_frequency_eV": 2.15, "rms_fermi_velocity_1e5_m_per_s": 1.99, "resistivity_times_mean_free_path_1e-16_ohm_m2": 23.2, "lowest_plasma_frequency_eV": 1.55, "highest_plasma_frequency_eV": 2.4, "resistivity_times_mean_free_path_along_best_axis_1e-16_ohm_m2": 19.8, "resistivity_times_mean_free_path_along_worst_axis_1e-16_ohm_m2": 35.1}, "structure": {"cell": {"a": 4.059, "c": 9.382}, "sites": [["U", "2g", 0, 0.5, 0.2574], ["Ni", "1a", 0, 0, 0], ["Ni", "2g", 0, 0.5, 0.6174], ["Pt", "1b", 0.5, 0.5, 0], ["Si", "1c", 0.5, 0.5, 0.5], ["Si", "1d", 0, 0, 0.5], ["Si", "2g", 0, 0.5, 0.8595]], "relaxed_in": "r²SCAN", "starting_structure": "a calculated one from the Alexandria database"}, "ground_state": {"method": "r²SCAN", "program": "dft", "energy_above_hull_meV_per_atom": 2, "magnetic_order": "antiferromagnetic"}, "notes_on_the_results": {"notes": ["The plasma frequency is 2.40 eV in the ab plane and 1.55 along c, with a root mean square of 2.15. On their own k-mesh, these sums have 0.69 states per eV and atom at the Fermi level.", "The resistivity times λ is 19.8 × 10⁻¹⁶ Ω m² in the ab plane and 35.1 along c, with a harmonic mean of 23.2.", "The remaining notes are on the crystal's structure and ground state.", "The ground state's moments on uranium are the spins alone, without the orbital moments that spin–orbit coupling brings. The real moments on uranium, and their order, may be quite different, and in many such metals they vanish.", "In its magnetic order, a distortion strains the crystal by up to 0.2%, which is averaged out in the structure that is given."]}, "run_times": {"this_property": ["r²SCAN single point with band energies, 3 runs (20 atoms, 294 k-points, spin-polarised): from 47 s (bands at 60 k-points) to 2.0 min (bands at 320 k-points) on 16 vCPUs (AMD EPYC), summing to 3.8 min.", "BoltzTraP2, band interpolation and Boltzmann transport, 2 runs (20 atoms, 20 bands): 5 s (60 irreducible k-points) and 6 s (123 irreducible k-points) on 4 vCPUs (AMD EPYC).", "Together these used 61 vCPU-minutes."]}}